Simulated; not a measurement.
{"formula": "Ba4CaZr5O15", "space_group": "Cmmm", "property": "refractive index and optical absorption", "method": {"name": "r²SCAN by independent particles, moved to HSE06's gap, without excitons, local fields, phonons or spin–orbit coupling", "program": "dft", "known_error": "In our tests on 54 crystals with direct gaps over 1.2 eV, it missed the refractive index measured below the gap by 3% on average, while Abbe numbers were about a quarter too high, and absorption near the edge was often only half the measured."}, "notes": ["Coordinates of k are in the reciprocal axes of the conventional cell.", "The remaining notes are on the crystal's structure and ground state.", "The gap in r²SCAN is typically 20 to 30% too narrow, by our tests."], "caution": "The crystal's structure or ground state is in some doubt; see the notes after the results.", "structure": {"cell": {"a": 5.928, "b": 29.563, "c": 4.187}, "sites": [["Ba", "4i", 0, 0.1998, 0], ["Ba", "4i", 0, 0.4012, 0], ["Ca", "2a", 0, 0, 0], ["Zr", "2c", 0.5, 0, 0.5], ["Zr", "4j", 0, 0.0982, 0.5], ["Zr", "4j", 0, 0.3005, 0.5], ["O", "2b", 0.5, 0, 0], ["O", "4f", 0.25, 0.25, 0.5], ["O", "4i", 0, 0.0955, 0], ["O", "4i", 0, 0.3002, 0], ["O", "8q", 0.247, 0.0487, 0.5], ["O", "8q", 0.2493, 0.1493, 0.5]], "relaxed_in": "r²SCAN", "starting_structure": "a calculated one from the Alexandria database"}, "values": {"refractive_index_at_long_wavelengths": 2.03, "electronic_permittivity": 4.11, "refractive_index_at_589_nm": 2.07, "birefringence_at_long_wavelengths": 0.001, "birefringence_at_589_nm": 0.001, "abbe_number": 36, "onset_of_direct_absorption_at_1_per_μm_eV": 5.02, "onset_above_band_gap_eV": 0.33, "onset_of_direct_absorption_at_10_per_μm_eV": 5.57, "direct_absorption_at_589_nm_per_μm": 0, "efficiency_of_an_ideal_solar_cell_0.5_μm_thick_by_direct_absorption_percent": 0.0}, "ground_state": {"method": "r²SCAN", "program": "dft", "energy_above_hull_meV_per_atom": 41, "magnetic_order": "none"}, "notes_on_the_results": {"notes": ["Every transition is moved up by 0.97 eV, which makes the least direct gap 4.85 eV, as in HSE06. The band gap in HSE06 is 4.69 eV, and without phonons nothing is absorbed between the two. The calculated cell is nearly 5 copies of a smaller one, whose bands it folds together, so the least direct gap here may be an indirect gap of that smaller cell.", "The transition across r²SCAN's least direct gap, at a point near k = (0.02, 0.33, 0) in this cell's folded zone, is forbidden or nearly so: its Kane energy 2|p|²/m is under 0.01 eV. The first transition at that point whose mean Kane energy is 1 eV or more lies 0.21 eV higher.", "Up to 12 eV, the mean ε₂, smoothed by 0.1 eV, has peaks of 7.2 at 7.6 eV, 6.3 at 9.6 eV and 5.7 at 11.0 eV.", "The onsets share the error of HSE06's gap. In our tests on crystals other than halides to which it gave 4 to 6 eV, HSE06 missed 14 measured band gaps by 0.4 eV on average, nearly always too narrow, and 28 edges of absorption by as much, either way.", "The remaining notes are on the crystal's structure and ground state.", "Another structure of this formula, one from the Materials Project in space group I-42m, lies 12 meV per atom below the crystal."]}, "run_times": {"this_property": ["HSE06 single point with band energies (25 atoms, 25 k-points, bands at 7 k-points): 33 s on 16 vCPUs (Intel Xeon).", "r²SCAN single point with independent-particle optics (25 atoms, 60 k-points, 228 bands, k·p interpolation between the k-points): 94 s on 4 vCPUs (AMD EPYC).", "r²SCAN single point with independent-particle optics (25 atoms, 60 k-points, 1 k-point for the optics, 95 empty bands): 27 s on 4 vCPUs (AMD EPYC).", "Together these used 17 vCPU-minutes."]}}